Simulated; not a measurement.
{"step": "NH3* + Cl* → NH2* + HCl*", "face": "C49-TiSi₂(021)", "about": "Part of a network of reactions for the thermal atomic layer deposition of TiSi2 on itself. The slab was cut from the crystal at rev-vdW-DF2's lattice (a = 3.537, b = 13.585, c = 3.572 Å), and is 8.6 Å thick, with its lowest 56% of atoms held and Si outermost. In rev-vdW-DF2 it had the lowest surface energy, by only 0.1%, of 34 endings of 9 low-index faces that aren't polar, each in its smallest cell, at chemical potentials midway between those of the film's equilibria with its two neighbouring solids. In rev-vdW-DF2's tests of this slab with Cl, CO and an adatom, a finer k-mesh than the energies' moved an energy of adsorption by up to 0.010 eV (0.7%), a wider cell (where the site was the same) by 0.01 eV (0.8%), and more held layers by 0.04 eV (3.3%), where the percentages are of those energies' mean size. By rev-vdW-DF2's static energies this ending would take up more Si even at the film's Si-poor limit, so a lone fragment here binds to a face that would probably be partly covered. The solid TiSi2 of a cycle's reactions is the usual form, against which this one's static energy is -0.015 eV an atom in rev-vdW-DF2. The film is taken to be this form of the crystal, though it may grow in another, or be amorphous.", "method": "Plane-wave PAW DFT in our DFT code. rev-vdW-DF2 made the structures and vibrations, from starts that learned potentials proposed, and r²SCAN+rVV10, optB88-vdW and RPBE are single points on those structures. optB88-vdW is close kin to rev-vdW-DF2, so their agreement shows little, and RPBE has no dispersion, so it binds large fragments too weakly. A star marks what is adsorbed. Each fragment is alone in its cell on a clean face, where a film that grows is crowded and rough. Energies are electronic, with no zero-point energy unless they say so. The slab is Ti30Si60, with its lowest 50 atoms held, in a cell of 1.36 nm² by 25 Å, with a dipole correction. Its k-mesh is 2×2 shifted for structures and 3×3 for energies, which are extrapolated from a Gaussian smearing of 0.2 eV. Each energy had a search for lower electronic states. rev-vdW-DF2's also tested for a magnet, and the other methods have spin only where it found one. Wavenumbers are with the slab held still, so by the reduced mass the stretch of a bond to one of its atoms is too low, by up to about half where that atom is much the lighter. Reactants and products are each at their lowest found, and apart, from runs that aren't among those timed here. Atoms count as bonded within 1.22 times the sum of their covalent radii plus 0.1 Å, and hollows of different stacking aren't told apart.", "search": "The learned potential PET-MAD began 18 scans and 40 guesses with the bonds half made, and refined the lowest, which it also tried at 24 other places. Another learned potential climbed from 32 copies of the lowest tops. DFT tried 3 of the lowest paths, and a lower one may exist. Moves between sites and conformers are taken to be faster than the step. One calculator jumped between all these structures, which is the likely cause of any warning on its trajectory's energy.", "known_errors": ["Against 15 barriers of small molecules on Ru, Rh, Ir and NiAl, derived from measurements (three are those of functionals that match molecular beams, one of them RPBE), the mean absolute error was 0.41 eV (46% of the mean size) in rev-vdW-DF2, 0.50 (55%) in r²SCAN+rVV10, 0.35 (39%) in optB88-vdW and 0.16 (18%) in RPBE. On average rev-vdW-DF2 put the 7 from the gas 0.56 eV (77%) too low, the 5 splittings on the surface 0.29 eV (31%) too low and the 3 recombinations 0.28 eV (22%) too high. In rev-vdW-DF2, 29 differences between them of over 0.2 eV (0.87 on average) were 58% off, and 86% had the right sign. So rev-vdW-DF2 missed our pass mark (0.2 eV and 25%, with differences under 50% off and 85% right in sign). RPBE met it. Trends between faces are barely tested. No measured case had a halogen, a precursor or a large ligand, or was on Mo or a silicide.", "A random 162 steps were searched again on PET-MAD alone, about three times as hard and from another seed. In rev-vdW-DF2 its top was over 0.1 eV lower (about 14% of a typical barrier) in 24, and that much higher in 11. Only 10 of the lower ones were converged saddles that lead to the products, and those were at most 0.5 eV lower.", "As a test of the program alone, VASP made r²SCAN+rVV10 single points on the same structures for 1099 steps of smaller fragments without spin. Its barriers differed from our DFT code's by a mean 0.004 eV (0.6% of their mean size), and by at most 0.03."], "outcome": "The top is a saddle that was converged on DFT's forces, with a negative curvature along its mode. DFT relaxations from its two sides gave the structures before and after it. Those could stop at 0.05 eV/Å, so either may be a shelf and no true minimum.", "top_above_the_reactants_eV": {"rev-vdW-DF2": 1.1, "r²SCAN+rVV10": 1.13, "optB88-vdW": 1.08, "RPBE": 0.91, "range": "0.22 eV, 21% of their mean size (0.05 eV without RPBE)"}, "reaction_energy_eV": {"rev-vdW-DF2": 0.62, "r²SCAN+rVV10": 0.65, "optB88-vdW": 0.59, "RPBE": 0.43, "range": "0.22 eV, 38% of their mean size (0.06 eV without RPBE)", "signs": "agree"}, "rates": {"about": "By transition-state theory, at kT/h over the highest in free energy of the top and the two sides, with no tunnelling, diffusion or count of equivalent paths. Where two fragments meet, a constant is per site, and is to be multiplied by both coverages. The adsorbate's atoms vibrate harmonically on a rigid slab, with imaginary modes and those under 50 cm⁻¹ raised to that, which understates the entropy of what is loosely bound.", "°C": [200, 300, 400], "forward": {"rev-vdW-DF2_zero_point_change_to_the_top_eV": -0.17, "rev-vdW-DF2_prefactor_over_the_top_at_300_°C_per_s": "1.4e+13", "log10_rate_constant_per_s": {"rev-vdW-DF2": [3.2, 5.0, 6.2], "r²SCAN+rVV10": [2.9, 4.7, 6.0], "optB88-vdW": [3.4, 5.2, 6.4], "RPBE": [5.3, 6.7, 7.7], "range": [2.4, 2.0, 1.7], "range_without_RPBE": [0.5, 0.5, 0.4]}}, "backward": {"rev-vdW-DF2_zero_point_change_to_the_top_eV": -0.02, "rev-vdW-DF2_prefactor_over_the_top_at_300_°C_per_s": "1.7e+12", "log10_rate_constant_per_s": {"rev-vdW-DF2": [7.4, 8.2, 8.8], "r²SCAN+rVV10": [7.4, 8.2, 8.8], "optB88-vdW": [7.3, 8.2, 8.8], "RPBE": [7.4, 8.2, 8.8], "range": [0.1, 0.0, 0.0], "range_without_RPBE": [0.1, 0.0, 0.0]}}}, "in_rev-vdW-DF2": {"apart": {"NH3*": "N to 1 Ti", "Cl*": "Cl to 1 Si and 1 Ti", "HCl*": "no bond to the slab", "NH2*": "N to 1 Si and 1 Ti"}, "along_the_path": {"before": {"eV_against_the_top_on_the_structures_mesh": -0.77, "parting_N1–H4_Å": 1.04, "forming_H4–Cl5_Å": 2.22, "bonded": "N to 1 Si; Cl to 1 Si"}, "top": {"eV_against_the_top_on_the_structures_mesh": 0.0, "parting_N1–H4_Å": 1.58, "forming_H4–Cl5_Å": 1.41, "bonded": "N to 1 Si"}, "after": {"eV_against_the_top_on_the_structures_mesh": -0.47, "parting_N1–H4_Å": 3.57, "forming_H4–Cl5_Å": 1.31, "bonded": "N to 1 Si and 1 Ti"}}, "at_the_top": {"bonds_to_the_slab_Å": {"N1–Si(s)": [1.81]}, "own_bonds_Å": {"N1–H2": 1.03, "N1–H3": 1.03, "H4–Cl5": 1.41}, "bader_charge_e": -0.75, "bader_charges_e": {"N1": -1.44, "H2": 0.39, "H3": 0.39, "H4": 0.38, "Cl5": -0.46}, "work_function_eV": {"clean": 4.95, "with_it": 4.96}, "largest_move_of_a_slab_atom_Å": 0.28, "wavenumbers_cm-1": "200i 27 81 101 145 388 508 632 784 954 968 1424 1484 3325 3421", "structure_Å": "N1 0.00 0.00 1.19; H2 -0.31 0.93 1.49; H3 0.96 -0.18 1.49; H4 -0.87 -1.00 2.06; Cl5 -1.69 -1.94 2.71; Si(s) -0.48 -0.55 -0.47"}}, "run_times": ["a search for a fragment's poses with the learned potential PET-MAD (94 atoms): 169 s on 16 vCPUs (AMD EPYC).", "a search for a step's saddles with the learned potential PET-MAD (95 atoms): 2,839 s on 16 vCPUs (Intel Xeon).", "rev-vdW-DF2 search for a saddle and its ends in our DFT code, with the learned potential PET-MAD choosing the steps, 2 runs (95 atoms): 766 to 876 s each on 16 vCPUs (AMD EPYC).", "rev-vdW-DF2 relaxation of a slab in our DFT code (90 atoms): 52 s on 16 vCPUs (Intel Xeon).", "rev-vdW-DF2 single point on a slab in our DFT code, with a search for lower electronic states, 3 runs (90 to 95 atoms): 31 to 387 s each on 16 vCPUs (AMD EPYC, Intel Xeon).", "r²SCAN+rVV10 single point on a slab in our DFT code, with a search for lower electronic states, 2 runs (90 to 95 atoms): 119 to 144 s each on 16 vCPUs (AMD EPYC).", "optB88-vdW single point on a slab in our DFT code, with a search for lower electronic states, 2 runs (90 to 95 atoms): 33 to 232 s each on 16 vCPUs (AMD EPYC, Intel Xeon).", "RPBE single point on a slab in our DFT code, with a search for lower electronic states, 2 runs (90 to 95 atoms): 44 to 50 s each on 16 vCPUs (AMD EPYC, Intel Xeon).", "searches for saddles and their ends with a learned potential, and not DFT (95 atoms): 25 s on one shared H100.", "rev-vdW-DF2 force constants of an adsorbate by finite differences in our DFT code (95 atoms): 427 s on 16 vCPUs (AMD EPYC)."]}